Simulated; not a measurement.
{"series": "MoCl5* → MoCl4* + Cl* on Mo(110)", "what_changes": "the layer that covers the face", "about": "These values are gathered from the members' own records, and the series may have further members that aren't given here. A pair of members is compared in the methods that have both. The methods disagree on it if two put it in opposite orders, each by more than any stated margin, and it's otherwise too close to tell if one is within that margin. Signs are counted likewise. A percentage is null where the mean size is within the margin. Agreement between methods doesn't show that they're right.", "quantities": [{"quantity": "the top above the free molecule, in eV", "methods_and_checks": ["Plane-wave PAW DFT. rev-vdW-DF2 made the structures and vibrations, from starts that learned potentials proposed, and r²SCAN+rVV10, optB88-vdW and RPBE are single points on those structures. optB88-vdW is close kin to rev-vdW-DF2, so their agreement shows little. RPBE has no dispersion, so it binds large fragments too weakly, to the slab and to each other. A star marks what is adsorbed. Energies are electronic, with no zero-point energy unless they say so. PET-MAD ran with D3 dispersion. A covered cell keeps its whole layer, and no barrier to getting through that is counted. Against 15 barriers of small molecules on Ru, Rh, Ir and NiAl, derived from measurements (three are those of functionals that match molecular beams, one of them RPBE), the mean absolute error was 0.41 eV (46% of the mean size) in rev-vdW-DF2, 0.50 (55%) in r²SCAN+rVV10, 0.35 (39%) in optB88-vdW and 0.16 (18%) in RPBE. On average rev-vdW-DF2 put the 7 from the gas 0.56 eV (77%) too low, the 5 splittings on the surface 0.29 eV (31%) too low and the 3 recombinations 0.28 eV (22%) too high. In rev-vdW-DF2, 29 differences between them of over 0.2 eV (0.87 on average) were 58% off, and 86% had the right sign. So rev-vdW-DF2 missed our pass mark (0.2 eV and 25%, with differences under 50% off and 85% right in sign). RPBE met it. Trends between faces are barely tested. No measured case had a halogen, a precursor or a large ligand, or was on Mo or a silicide. That check is of clean faces. Among spectators only two values were checked, water's binding among O on Ru and CO's barrier to burning among O on Rh (with 0.44 of a layer, against the measured 0.5), and the mean absolute error was 0.18 eV (20% of the mean size) in rev-vdW-DF2, 0.33 (37%) in r²SCAN+rVV10, 0.18 (21%) in optB88-vdW and 0.27 (30%) in RPBE. These are too few for a pass."], "members": [{"member": "C2H5*, 4 in the cell, or 3.6 a nm²", "note": "On the lowest proposed path DFT couldn't converge this step's saddle, so the barrier is only an estimate, which may be too high or too low. Its own record lists doubts.", "rev-vdW-DF2": -5.58, "r²SCAN+rVV10": -6.05, "optB88-vdW": -5.65, "RPBE": -2.76}, {"member": "CH3*, 4 in the cell, or 3.6 a nm²", "note": "Its own record lists doubts. ", "rev-vdW-DF2": -5.95, "r²SCAN+rVV10": -6.51, "optB88-vdW": -6.01, "RPBE": -3.64}, {"member": "CO*, 6 in the cell, or 5.3 a nm²", "note": "Its own record lists doubts.", "rev-vdW-DF2": -5.54, "r²SCAN+rVV10": -5.75, "optB88-vdW": -5.58, "RPBE": -3.31}, {"member": "Cl*, 6 in the cell, or 5.3 a nm²", "note": "Its own record lists doubts. ", "rev-vdW-DF2": -4.35, "r²SCAN+rVV10": -4.71, "optB88-vdW": -4.17, "RPBE": -1.51}, {"member": "H*, 6 in the cell, or 5.3 a nm²", "note": "Its own record lists doubts.", "rev-vdW-DF2": -6.39, "r²SCAN+rVV10": -6.91, "optB88-vdW": -6.27, "RPBE": -4.14}, {"member": "NH*, 6 in the cell, or 5.3 a nm²", "note": "Its own record lists doubts. ", "rev-vdW-DF2": -5.91, "r²SCAN+rVV10": -6.32, "optB88-vdW": -5.76, "RPBE": -3.55}, {"member": "O*, 7 in the cell, or 6.2 a nm²", "note": "Its own record lists doubts. ", "rev-vdW-DF2": -5.24, "r²SCAN+rVV10": -5.79, "optB88-vdW": -5.09, "RPBE": -2.99}, {"member": "CH3*, 8 in the cell, or 7.1 a nm²", "note": "Its own record lists doubts. ", "rev-vdW-DF2": -1.67, "r²SCAN+rVV10": -1.99, "optB88-vdW": -1.51, "RPBE": 1.53}, {"member": "Cl*, 9 in the cell, or 8.0 a nm²", "note": "Its own record lists doubts. ", "r²SCAN+rVV10": -1.09, "optB88-vdW": -0.59, "RPBE": 1.3}, {"member": "CO*, 12 in the cell, or 10.7 a nm²", "note": "On the lowest proposed path DFT found no saddle, and its start relaxed straight to the products. Its own record lists doubts.", "r²SCAN+rVV10": -2.18, "optB88-vdW": -1.7, "RPBE": 1.06}, {"member": "H*, 12 in the cell, or 10.7 a nm²", "note": "Its own record lists doubts. ", "rev-vdW-DF2": -4.76, "r²SCAN+rVV10": -5.17, "optB88-vdW": -4.62, "RPBE": -2.4}, {"member": "NH*, 12 in the cell, or 10.7 a nm²", "note": "Its own record lists doubts. ", "r²SCAN+rVV10": -2.12, "optB88-vdW": -1.69, "RPBE": 1.12}, {"member": "O*, 12 in the cell, or 10.7 a nm²", "note": "Its own record lists doubts. ", "r²SCAN+rVV10": -2.53, "optB88-vdW": -2.11, "RPBE": 0.31}, {"member": "Si*, 12 in the cell, or 10.7 a nm²", "note": "On the lowest proposed path DFT found no saddle, and its start relaxed straight to the products. Its own record lists doubts.", "rev-vdW-DF2": -2.37, "r²SCAN+rVV10": -3.19, "optB88-vdW": -2.31, "RPBE": -0.91}, {"member": "Al*, 16 in the cell, or 14.3 a nm²", "note": "Its own record lists doubts.", "rev-vdW-DF2": -4.21, "r²SCAN+rVV10": -4.75, "optB88-vdW": -4.2, "RPBE": -2.59}, {"member": "Zn*, 16 in the cell, or 14.3 a nm²", "note": "Its own record lists doubts.", "rev-vdW-DF2": -2.6, "r²SCAN+rVV10": -3.59, "optB88-vdW": -2.75, "RPBE": -1.06}, {"member": "B*, 26 in the cell, or 23.2 a nm²", "note": "The saddle's mode hardly changes the reacting Mo–Cl distance, so it's mainly another motion, such as a turn, a slide or an approach to the slab. Its own record lists doubts.", "rev-vdW-DF2": -1.1, "r²SCAN+rVV10": -1.28, "optB88-vdW": -1.16, "RPBE": 0.17}]}]}